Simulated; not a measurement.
{"formula": "RbPtF6", "space_group": "P-1", "property": "electric field gradients and quadrupole couplings", "method": {"name": "r²SCAN", "program": "dft", "known_error": "In our tests on 74 crystals, none a known magnet or with a U, 83 quadrupole couplings lay typically 10% from the measured ones, but small ones can be far off, and in four salts with nearly degenerate d orbitals Fe's Mössbauer splittings were mostly 1.6 to 3 times too large."}, "notes": ["The gradients are for atoms at rest. Vzz is the tensor's principal value of largest size. A coupling is the size of eQVzz/h, for the isotope's tabulated quadrupole moment Q (Stone, IAEA, INDC(NDS)-0833, 2021). A site's number counts its element's sites in the structure's order.", "Spin–orbit coupling is left out, which can move the gradients at and beside Pt. In our tests it moved some heavy elements' by next to nothing, and Bi's in Bi₂Se₃ by over half.", "The remaining notes are on the crystal's structure and ground state.", "The ground state's two gaps alone don't show whether spin–orbit coupling has inverted the bands.", "The magnetic orders were compared without spin–orbit coupling, which is strong on Pt, and can change which is lowest.", "r²SCAN can choose the wrong magnetic order, or give one to a crystal that really has none."], "caution": "The crystal's structure or ground state is in some doubt; see the notes after the results.", "values": {"sites": {"Rb": {"Vzz_1e21_V_per_m2": -2.28, "asymmetry": 0.75, "isotope": "87Rb", "quadrupole_coupling_size_MHz": 7.37, "highest_NQR_line_MHz": 4.01}, "Pt": {"Vzz_1e21_V_per_m2": null}, "F1": {"Vzz_1e21_V_per_m2": 20.8, "asymmetry": 0.41}, "F2": {"Vzz_1e21_V_per_m2": 20.4, "asymmetry": 0.44}, "F3": {"Vzz_1e21_V_per_m2": 23.8, "asymmetry": 0.03}}}, "structure": {"cell": {"a": 4.96, "b": 5.032, "c": 5.157, "alpha": 97.63, "beta": 96.54, "gamma": 97.57}, "sites": [["Rb", "1a", 0, 0, 0], ["Pt", "1h", 0.5, 0.5, 0.5], ["F", "2i", 0.1809, 0.5794, 0.3078], ["F", "2i", 0.2938, 0.183, 0.5729], ["F", "2i", 0.4253, 0.709, 0.8169]], "relaxed_in": "r²SCAN", "starting_structure": "a calculated one, made by putting other elements into a structure from the Materials Project or the Crystallography Open Database and relaxing it with the learned potential PET-OMat"}, "ground_state": {"method": "r²SCAN", "program": "dft", "energy_above_hull_meV_per_atom": 0, "magnetic_order": "ferromagnetic"}, "notes_on_the_results": {"notes": ["In 10²¹ V/m², Vzz comes out as −34.6 (asymmetry 0.04) at Pt. That isn't given as a value, since it's what is left of large parts that cancel, on which our codes have disagreed.", "The gradients are those of the magnetic state, whose order, uneven filling of the orbitals or slight distortion can give a site a gradient or an asymmetry that the structure's symmetry forbids. Where it makes a site's atoms differ, the largest is given. Vzz runs from −2.28 to −2.18 at Rb. An NQR line leaves out the hyperfine field of that order, which would split it.", "The remaining notes are on the crystal's structure and ground state.", "The crystal's relaxation began in space group R-3m with 8 atoms in the primitive cell, and didn't keep that symmetry.", "Without a U, the gap in r²SCAN of a compound with moments on an open d shell can be several times too narrow.", "Spin–orbit coupling takes the ground state's largest spin moment from 0.39 to 0.20 μB."]}, "run_times": {"this_property": ["r²SCAN single point with electric field gradients, 2 runs (32 atoms, spin-polarised): 3.0 min (112 k-points) and 4.7 min (216 k-points) on 16 vCPUs (Intel Xeon)."]}}